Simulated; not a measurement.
{"formula": "Li2SrThF8", "space_group": "I-4", "property": "band gap under pressure", "method": {"name": "r²SCAN, from cells of slightly less and more volume with the shape and atoms relaxed, at 0 K", "program": "dft", "known_error": "In our tests of r²SCAN on nine mostly stiff crystals without moments, the gap's dE/d ln V was on average 1.0 eV from the measured one and its dE/dP 7 meV per GPa, though a soft crystal's error per GPa can be many times that."}, "notes": ["The slopes leave out spin–orbit coupling, which can change them.", "The remaining notes are on the crystal's structure and ground state.", "The gap of a halide in r²SCAN is typically 25 to 35% too narrow, by our tests.", "With spin–orbit coupling a gap in r²SCAN is usually too narrow, so it needn't be nearer the real one than the gap without."], "values": {"gap_slope_with_pressure_meV_per_GPa": 36.2, "gap_slope_with_log_volume_eV": -2.43, "least_direct_gap_slope_with_log_volume_eV": -2.68, "hydrostatic_bulk_modulus_GPa": 67.0}, "structure": {"cell": {"a": 5.301, "c": 11.547}, "sites": [["Li", "2a", 0, 0, 0], ["Li", "2c", 0, 0.5, 0.25], ["Sr", "2b", 0, 0, 0.5], ["Th", "2d", 0, 0.5, 0.75], ["F", "8g", 0.1416, 0.2707, 0.9132], ["F", "8g", 0.1596, 0.7767, 0.3227]], "relaxed_in": "r²SCAN", "starting_structure": "a calculated one from the Alexandria database"}, "ground_state": {"method": "r²SCAN", "program": "dft", "energy_above_hull_meV_per_atom": 16, "band_gap_eV": 7.86, "band_gap_with_spin_orbit_eV": 7.62, "magnetic_order": "none"}, "notes_on_the_results": {"notes": ["With 2% less and more volume (steps of 0.02 in ln V), and the shape and atoms relaxed, the pressure changes by +1.40 and −1.28 GPa, which is a bulk modulus of 67.0 GPa. Each 1% of volume changes a by 0.41% and c by 0.18%.", "The r²SCAN gap changes by +48 meV when squeezed and by −49 meV when stretched, so dE/d ln V is −2.43 eV and dE/dP is 36.2 meV per GPa.", "The least direct gap changes by +52 meV when squeezed and by −56 meV when stretched, so its dE/d ln V is −2.68 eV and its dE/dP is 40.0 meV per GPa."]}, "run_times": {"this_property": ["r²SCAN relaxation in a fixed cell, 5 runs (12 atoms, 245 k-points): from 4 s (1 step) to 18 s (4 steps) on 16 vCPUs, summing to 44 s.", "r²SCAN single point with band energies, 3 runs (12 atoms, 75 k-points, bands at 28 k-points): 17 s each on 4 vCPUs (Intel Xeon), summing to 51 s.", "Together these used 15 vCPU-minutes."]}}